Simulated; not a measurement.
{"material": "amorphous SiO₂/largely crystalline HfO₂ with an oxide layer of Sr, at 3.6×10¹⁴ cations/cm²", "family": "thinner and thicker dipole layers between amorphous silica and largely crystalline hafnia", "design": {"dopant": "Sr", "codopant": null, "share": 50, "cations": 4}, "added_cations_1e14_per_cm2": {"Sr": 3.63}, "method": "Learned potentials made this structure. NEP89 quenched the two films, and PET-MAD relaxed them, and then, with every mass set to 25 u, melted the middle of the stack at 5000 K, held it at 3200 K for 4.5 ps, cooled it to 1400 K in 9 ps and then to 100 K, and relaxed it. r²SCAN at 500 eV (PAW, Γ point, dipole correction) then relaxed it for up to 12 steps, towards 0.12 eV/Å. Atoms tagged 0 stayed where the potentials put them, and those tagged 2 moved as one body. The undoped stacks' and crystalline oxides' values were calculated beforehand in the DFT code, with the same PAW files. A threshold shift is the vacuum step of a blank, which is the same stack with a layer of HfO₂, less this stack's. The blank's layer has as many cations as this one. What HSE06 adds to the blank is taken from a blank with eight. No cell was tested for whether bonds still join the silica to the hafnia.", "check_against_measurements": "At this dose the method failed its check. With La, Al and Y, mean shifts from the blank were 0.165 V off, where predicting no shift gives 0.166, though the three came out in the measured order. From the stack with no layer, which wasn't the check's zero, they were 0.05 V off. The measured values were interpolated or scaled from other doses, and the other elements and quantities are unchecked at this one. Measured with Sr alone, in other stacks: the most negative of five caps of unknown dose (Kirsch et al., Applied Physics Letters, 2008), whose shifts were 0.25 to 0.6 V in size (Sivasubramani et al., VLSI Symposium 2007).", "limits": "There is no silicon channel, gate metal or fixed charge, and the layer was put at the interface by hand. The potentials have no explicit long-range electrostatics. PET-MAD's energies favour large dipoles more than r²SCAN's do, so it probably exaggerates differences between layers. The slab's free faces can set its gap. The melt's height is fixed by an assumed volume for each oxide, which the added thickness mostly repeats.", "note": "This is one small glass. Its step scatters from glass to glass by 0.6 to 1.2 V, depending on the layer, so only the mean of many is a prediction. A state's shares are as the DFT code divides it among the atoms, and another division would give other shares.", "zero_of_the_shifts": "The blank only adds HfO₂ to HfO₂, which should shift nothing, yet its vacuum step lies 0.21 ± 0.05 V from that of the stack with no layer, for an unknown cause. So the zero of these shifts is unsure by about that much, and those from the blank were mostly more negative than the measured ones.", "threshold_shift_of_all_cells_V": {"mean": -0.639, "standard_error": 0.076, "cells": 128, "mean_from_the_stack_with_no_layer": -0.425}, "r2SCAN": {"vacuum_step_hafnia_less_silica_eV": 0.498, "slab_gap_eV": 3.642, "highest_filled_state_shares": {"O": 0.95, "Si": 0.0, "Hf": 0.05, "Sr": 0.0}, "lowest_empty_state_shares": {"O": 0.67, "Si": 0.27, "Hf": 0.03, "Sr": 0.04}, "threshold_shift_V": -1.889, "largest_force_left_eV_per_angstrom": 0.075, "dopants": {"Sr": {"effective_coordination_number": 5.37, "oxygen_bond_angstrom": 2.526, "share_of_its_oxygens_on_Si": 0.6, "share_of_its_oxygens_on_Hf": 0.7}}, "Si_O_Si_bridges": 43, "oxygens_on_one_Si": 10, "O_O_bonds": 0}, "structure_from_the_learned_potentials": {"cell_angstrom": [10.5, 10.5, 28.0], "elements": "O O O O O O O O O O Si O O Si O Si O Si Si Si O O Si O Si Si O O O O O O O O O Si Si Si Si O O O O Si Si Si Si O O O O O O Si O Si Si Si O Si Si O O O Si O O O O O O O O O Hf O O Hf O O O O Hf Hf O Hf Hf O O O O O O O Hf Hf Hf O O O Hf O O O O Hf O O O O O Hf Hf O O O O Hf O O O Hf Hf O O Hf Hf O O O Hf O Hf O O Hf Hf O Hf O Hf O O O Sr Sr O O Sr O Sr O", "tags": "11111101011001100110110011000111111010000000110010101101010001010100000021221212222211112112111112211221111222121222221121212211222221111121221111111111", "positions_angstrom": [[0.857, 4.876, 13.225], [6.803, 7.304, 15.431], [9.652, 10.341, 11.094], [1.44, 0.571, 10.138], [9.851, 5.801, 11.344], [6.708, 0.381, 15.38], [4.453, 9.65, 6.883], [8.845, 10.137, 13.716], [8.537, 1.467, 6.435], [7.977, 7.199, 10.218], [0.396, 6.35, 12.578], [7.376, 3.233, 5.122], [0.946, 4.693, 7.124], [4.168, 3.956, 11.179], [5.557, 0.489, 10.822], [6.876, 3.673, 9.045], [5.668, 2.308, 6.647], [5.972, 1.598, 11.986], [1.854, 2.173, 10.403], [7.638, 4.477, 6.163], [7.649, 4.624, 10.113], [7.01, 2.096, 9.449], [7.037, 1.801, 5.907], [3.736, 7.984, 8.942], [8.329, 0.178, 15.244], [10.475, 10.357, 9.684], [4.227, 7.091, 6.536], [0.634, 2.072, 6.715], [2.06, 8.692, 7.017], [7.391, 9.308, 11.655], [1.609, 7.213, 11.99], [4.231, 5.448, 10.432], [7.586, 1.357, 12.169], [1.246, 2.644, 11.84], [7.073, 6.937, 12.719], [10.15, 5.696, 7.147], [7.019, 7.79, 11.351], [1.544, 3.213, 7.453], [5.978, 0.838, 9.294], [6.539, 0.26, 5.53], [0.088, 8.867, 8.849], [5.784, 6.479, 8.512], [7.687, 3.846, 7.661], [4.573, 2.698, 7.773], [6.08, 7.257, 13.966], [4.732, 6.824, 9.671], [0.469, 8.68, 7.267], [9.09, 5.178, 6.022], [5.441, 7.737, 10.826], [5.279, 3.87, 8.687], [5.131, 1.277, 13.302], [10.352, 9.984, 6.491], [3.402, 2.689, 10.52], [8.416, 10.438, 12.172], [9.738, 0.863, 8.622], [1.83, 3.628, 13.054], [5.798, 6.813, 6.905], [8.824, 5.807, 10.109], [4.536, 1.378, 8.729], [9.944, 0.983, 7.021], [3.575, 8.362, 7.353], [5.044, 6.042, 14.223], [6.461, 5.6, 6.076], [9.109, 1.565, 15.406], [6.073, 9.755, 6.746], [5.597, 3.22, 11.644], [9.519, 5.755, 8.641], [6.605, 8.215, 6.594], [3.15, 3.108, 7.112], [6.627, 10.364, 8.162], [1.504, 2.949, 9.041], [10.481, 7.232, 6.75], [4.62, 1.355, 21.061], [9.91, 2.761, 18.951], [1.117, 8.076, 22.45], [1.115, 9.33, 20.867], [5.279, 8.669, 13.729], [6.366, 5.491, 21.35], [2.759, 2.985, 18.056], [1.12, 6.604, 21.063], [6.366, 4.117, 22.82], [8.114, 9.332, 20.868], [9.867, 5.493, 21.35], [4.619, 2.824, 22.452], [2.252, 2.874, 14.423], [0.951, 3.973, 18.63], [9.099, 2.613, 17.177], [0.781, 5.365, 17.156], [8.117, 6.607, 21.06], [8.204, 7.486, 18.172], [4.82, 4.708, 16.788], [1.12, 4.079, 20.87], [9.913, 10.254, 19.145], [6.303, 10.087, 18.962], [5.033, 6.599, 16.357], [1.296, 9.707, 18.58], [2.25, 2.019, 16.355], [2.869, 1.677, 22.878], [2.867, 4.118, 22.829], [0.528, 2.924, 16.721], [8.121, 5.591, 18.754], [9.862, 1.678, 22.878], [2.869, 6.928, 22.878], [0.668, 8.199, 17.299], [3.161, 7.139, 16.105], [4.523, 4.088, 18.705], [5.51, 2.432, 18.502], [6.366, 9.368, 22.826], [8.118, 1.36, 21.052], [4.617, 6.607, 21.059], [4.704, 9.765, 16.852], [9.865, 0.242, 21.351], [5.876, 0.948, 17.349], [6.366, 6.926, 22.877], [9.867, 6.928, 22.876], [4.623, 9.331, 20.865], [4.614, 4.079, 20.869], [2.867, 0.242, 21.35], [2.619, 8.155, 18.984], [7.868, 1.054, 17.692], [1.116, 1.355, 21.067], [4.437, 9.031, 18.796], [4.619, 8.076, 22.45], [8.29, 4.494, 17.104], [2.867, 9.369, 22.819], [8.117, 2.826, 22.446], [4.63, 10.357, 14.768], [6.244, 5.19, 19.27], [8.117, 4.084, 20.864], [6.372, 1.675, 22.875], [8.116, 8.076, 22.451], [9.866, 4.12, 22.822], [6.369, 0.239, 21.35], [2.778, 5.328, 19.128], [3.312, 4.221, 12.537], [2.037, 6.752, 17.651], [8.268, 9.506, 18.364], [1.548, 0.254, 16.831], [1.117, 2.828, 22.455], [2.861, 10.032, 14.075], [2.868, 5.49, 21.355], [9.862, 9.369, 22.823], [10.0, 5.454, 19.326], [5.151, 7.332, 18.164], [4.802, 3.616, 14.484], [9.252, 6.679, 15.903], [8.815, 9.502, 16.294], [3.009, 0.116, 19.214], [3.272, 8.777, 12.016], [4.334, 1.645, 15.958], [0.806, 9.182, 14.953], [10.197, 7.147, 13.799]]}, "structure_after_r2SCAN": {"cell_angstrom": [10.5, 10.5, 28.0], "elements": "O O O O O O O O O O Si O O Si O Si O Si Si Si O O Si O Si Si O O O O O O O O O Si Si Si Si O O O O Si Si Si Si O O O O O O Si O Si Si Si O Si Si O O O Si O O O O O O O O O Hf O O Hf O O O O Hf Hf O Hf Hf O O O O O O O Hf Hf Hf O O O Hf O O O O Hf O O O O O Hf Hf O O O O Hf O O O Hf Hf O O Hf Hf O O O Hf O Hf O O Hf Hf O Hf O Hf O O O Sr Sr O O Sr O Sr O", "tags": "11111101011001100110110011000111111010000000110010101101010001010100000021221212222211112112111112211221111222121222221121212211222221111121221111111111", "positions_angstrom": [[0.792, 4.897, 13.173], [6.673, 7.324, 15.333], [9.656, 10.38, 11.09], [1.443, 0.558, 10.105], [9.786, 5.791, 11.321], [6.546, 0.364, 15.234], [4.453, 9.65, 6.883], [8.679, 10.04, 13.616], [8.537, 1.467, 6.435], [7.949, 7.206, 10.126], [0.349, 6.361, 12.508], [7.376, 3.233, 5.122], [0.946, 4.693, 7.124], [4.124, 3.956, 11.154], [5.51, 0.502, 10.8], [6.876, 3.673, 9.045], [5.668, 2.308, 6.647], [5.914, 1.623, 11.951], [1.841, 2.156, 10.395], [7.638, 4.477, 6.163], [7.626, 4.628, 10.106], [7.013, 2.094, 9.427], [7.037, 1.801, 5.907], [3.736, 7.984, 8.942], [8.161, 0.123, 15.133], [10.471, 10.357, 9.683], [4.227, 7.091, 6.536], [0.634, 2.072, 6.715], [2.06, 8.692, 7.017], [7.362, 9.369, 11.416], [1.55, 7.173, 11.845], [4.173, 5.437, 10.38], [7.529, 1.376, 12.121], [1.186, 2.649, 11.791], [7.136, 7.05, 12.665], [10.15, 5.696, 7.147], [7.015, 7.826, 11.264], [1.544, 3.213, 7.453], [5.978, 0.838, 9.294], [6.539, 0.26, 5.53], [0.088, 8.867, 8.849], [5.784, 6.479, 8.512], [7.687, 3.846, 7.661], [4.573, 2.698, 7.773], [6.031, 7.29, 13.839], [4.713, 6.805, 9.657], [0.469, 8.68, 7.267], [9.09, 5.178, 6.022], [5.428, 7.702, 10.805], [5.279, 3.87, 8.687], [5.02, 1.325, 13.223], [10.352, 9.984, 6.491], [3.388, 2.657, 10.517], [8.347, 10.452, 12.088], [9.738, 0.863, 8.622], [1.756, 3.647, 12.999], [5.798, 6.813, 6.905], [8.789, 5.812, 10.086], [4.536, 1.378, 8.729], [9.944, 0.983, 7.021], [3.575, 8.362, 7.353], [5.015, 6.045, 13.993], [6.461, 5.6, 6.076], [8.979, 1.494, 15.235], [6.073, 9.755, 6.746], [5.569, 3.25, 11.594], [9.519, 5.755, 8.641], [6.605, 8.215, 6.594], [3.15, 3.108, 7.112], [6.627, 10.364, 8.162], [1.504, 2.949, 9.041], [10.481, 7.232, 6.75], [4.398, 1.346, 20.845], [9.701, 2.762, 18.759], [0.896, 8.067, 22.235], [0.893, 9.321, 20.651], [5.208, 8.688, 13.586], [6.145, 5.482, 21.134], [2.575, 2.968, 17.932], [0.898, 6.595, 20.847], [6.144, 4.107, 22.604], [7.892, 9.323, 20.652], [9.645, 5.484, 21.134], [4.398, 2.815, 22.236], [2.166, 2.88, 14.346], [0.749, 3.986, 18.436], [8.924, 2.586, 16.99], [0.62, 5.361, 16.931], [7.895, 6.598, 20.844], [7.991, 7.445, 18.021], [4.59, 4.749, 16.591], [0.899, 4.069, 20.655], [9.704, 10.217, 18.94], [6.076, 10.08, 18.795], [4.849, 6.633, 16.151], [1.075, 9.655, 18.383], [2.094, 1.999, 16.252], [2.647, 1.668, 22.662], [2.645, 4.108, 22.613], [0.36, 2.902, 16.552], [7.909, 5.529, 18.554], [9.641, 1.669, 22.662], [2.648, 6.919, 22.662], [0.497, 8.168, 17.058], [2.987, 7.149, 15.819], [4.321, 4.105, 18.515], [5.352, 2.477, 18.277], [6.145, 9.359, 22.61], [7.896, 1.35, 20.836], [4.396, 6.597, 20.843], [4.518, 9.735, 16.666], [9.643, 0.233, 21.135], [5.708, 0.937, 17.213], [6.144, 6.916, 22.661], [9.646, 6.918, 22.66], [4.402, 9.322, 20.65], [4.393, 4.07, 20.653], [2.645, 0.233, 21.134], [2.403, 8.124, 18.77], [7.691, 1.026, 17.521], [0.895, 1.345, 20.851], [4.21, 9.018, 18.61], [4.397, 8.067, 22.234], [8.087, 4.452, 16.883], [2.646, 9.36, 22.603], [7.896, 2.817, 22.231], [4.48, 10.35, 14.642], [6.023, 5.198, 19.055], [7.896, 4.075, 20.649], [6.15, 1.666, 22.659], [7.895, 8.067, 22.236], [9.644, 4.11, 22.606], [6.148, 0.23, 21.134], [2.565, 5.339, 18.912], [3.237, 4.234, 12.478], [1.89, 6.74, 17.395], [8.043, 9.459, 18.235], [1.355, 0.237, 16.65], [0.896, 2.818, 22.239], [2.743, 10.026, 13.87], [2.646, 5.48, 21.139], [9.641, 9.36, 22.607], [9.796, 5.45, 19.102], [4.88, 7.295, 17.971], [4.716, 3.601, 14.421], [9.139, 6.707, 15.794], [8.625, 9.446, 16.172], [2.791, 0.089, 18.987], [3.216, 8.728, 11.922], [4.171, 1.618, 15.826], [0.646, 9.247, 14.774], [10.152, 7.193, 13.692]]}, "run_times": ["melt and quench of 2 cells with the learned potential PET-MAD, 64 runs (152 atoms): 2,214 to 6,472 s each on 4 vCPUs (AMD EPYC, Intel Xeon).", "r²SCAN relaxation, 128 runs (152 atoms): 79 to 532 s each on 16 vCPUs (AMD EPYC, Intel Xeon).", "HSE06 single point, 4 runs (152 atoms): 392 to 471 s each on 16 vCPUs (AMD EPYC)."]}